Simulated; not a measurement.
{"formula": "CaMn(BO3)2", "space_group": "R-3", "property": "magnetic ground state among collinear orders", "method": {"name": "r²SCAN+U (U = 1.7 eV on Mn)", "program": "dft", "known_error": "On oxides and halides with a U in our tests, it told rightly whether a magnet has a net moment or is an antiferromagnet in 158 of 184, missed measured ordered moments by 0.3 μB on average, and gave an order to 10 of 11 that really have none. Its competing phases and elements may have used one too. Put on one zero, their energies agreed within 0.13 meV per atom in nine of ten, but about one magnetic run in fifty ended in another state."}, "notes": ["The moments are spins alone, and a site's is that within a sphere whose radius is about 0.4 of its atom's shortest bond.", "In our tests on oxides, the gap in r²SCAN with a U missed measured ones by 0.5 eV on average, and was about as often too wide as too narrow."], "caution": "Some of these results are doubtful; see the notes after them.", "structure": {"cell": {"a": 4.718, "c": 15.636}, "sites": [["Ca", "3a", 0, 0, 0], ["Mn", "3b", 0, 0, 0.5], ["B", "6c", 0, 0, 0.2333], ["O", "18f", 0.0226, 0.4005, 0.9044]], "relaxed_in": "r²SCAN+U (U = 1.7 eV on Mn)", "starting_structure": "a calculated one from the Open Quantum Materials Database"}, "values": {"magnetic_order": "antiferromagnetic", "kind_of_order_is_decided_in_this_method": true, "net_moment_μB_per_formula_unit": 0.0, "site_moments_μB": {"Mn": [2.66, -2.66]}, "list_of_orders": [{"order": "the ground state's order (spins opposed in none of the Mn–Mn pairs at 4.72 Å and all at 5.88 Å)", "energy_meV_per_magnetic_atom": -0.6}, {"order": "spins opposed in none of the Mn–Mn pairs at 4.72 Å and half at 5.88 Å", "energy_meV_per_magnetic_atom": -0.3}, {"order": "parallel spins", "energy_meV_per_magnetic_atom": 0}, {"order": "spins opposed in 1/3 of the Mn–Mn pairs at 4.72 Å and 5/6 at 5.88 Å", "energy_meV_per_magnetic_atom": 4.1}]}, "ground_state": {"method": "r²SCAN+U", "program": "dft", "energy_above_hull_meV_per_atom": 11}, "notes_on_the_results": {"notes": ["By their coarse meshes of k-points, the list's energies can be several meV off.", "Spins are parallel out to 4.72 Å, and opposed in all of the Mn–Mn pairs at 5.88 Å and in all at 7.54 Å. The spins form alternating (001) layers, 5.2 Å apart.", "This is the lowest state found from seven collinear starts. The list's distances and energies, per Mn, are from rougher runs with fewer k-points, on the structure relaxed from parallel spins. With the full k-points, and relaxed only where that promised a gain, this state lies 0.6 meV per Mn below parallel spins. Relaxing this order promised next to no gain, so its structure is the one to which the parallel start relaxed. The list leaves out further states, from +8.9 up."]}}